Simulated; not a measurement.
{"formula": "La5Al2Sn2", "space_group": "Cmce", "property": "electric field gradients and quadrupole couplings", "method": {"name": "r²SCAN", "program": "dft", "known_error": "In our tests on 74 crystals, 83 quadrupole couplings of various elements lay typically 10% from the measured ones, and within 25% four times in five, though small ones can be far off."}, "notes": ["The gradients are for atoms at rest. Vzz is the tensor's principal value of largest size. A coupling is the size of eQVzz/h, for the isotope's tabulated quadrupole moment Q (Stone, IAEA, INDC(NDS)-0833, 2021). A site's number counts its element's sites in the structure's order.", "Spin–orbit coupling is left out, which can move the gradients at and beside Sn. In our tests it moved some heavy elements' by next to nothing, and Bi's in Bi₂Se₃ by over half."], "caution": "Some of these results are doubtful; see the notes after them.", "values": {"sites": {"La1": {"Vzz_1e21_V_per_m2": -9.82, "asymmetry": 0.1, "isotope": "139La", "quadrupole_coupling_size_MHz": 48.9, "highest_NQR_line_MHz": 10.5}, "La2": {"Vzz_1e21_V_per_m2": 7.5, "asymmetry": 0.29, "isotope": "139La", "quadrupole_coupling_size_MHz": 37.3, "highest_NQR_line_MHz": 7.93}, "Al": {"Vzz_1e21_V_per_m2": -0.96, "asymmetry": 0.38, "Vzz_axis": "along a", "isotope": "27Al", "quadrupole_coupling_size_MHz": 3.39, "highest_NQR_line_MHz": 0.989}, "Sn": {"Vzz_1e21_V_per_m2": 10.2, "asymmetry": 0.18}}}, "structure": {"cell": {"a": 16.625, "b": 8.449, "c": 8.448}, "sites": [["La", "4a", 0, 0, 0], ["La", "16g", 0.1405, 0.176, 0.3274], ["Al", "8f", 0, 0.1111, 0.6114], ["Sn", "8d", 0.2041, 0, 0]], "relaxed_in": "r²SCAN", "starting_structure": "a calculated one from the Alexandria database"}, "ground_state": {"method": "r²SCAN", "program": "dft", "energy_above_hull_meV_per_atom": 85, "magnetic_order": "none"}, "notes_on_the_results": {"notes": ["By Löwdin's projections, Al's p orbital along the axis of Vzz holds 0.91 electrons, and the two across it 0.78 each on average. These counts move charge from anions to cations, so they compare only between sites with like neighbours, and to about 0.03 electron. In our tests an imbalance of under 0.2 electron followed the gradient poorly.", "At La1, La2 and Sn, a coarser mesh of k-points may change the gradient by up to a quarter, or by 0.04 × 10²¹ V/m² where it is small."]}, "run_times": {"this_property": ["r²SCAN single point with electric field gradients, 2 runs (18 atoms): 22 s (144 k-points) and 25 s (320 k-points) on 16 vCPUs.", "r²SCAN single point (18 atoms, 144 k-points): 26 s on 16 vCPUs (AMD EPYC).", "Together these used 19 vCPU-minutes."]}}